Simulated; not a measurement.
{"formula": "Sc2C", "space_group": "P6_3/mmc", "property": "orbital make-up of the electronic states", "method": {"name": "r²SCAN, with Löwdin's projections of the states", "program": "our DFT code", "known_error": "In our tests on 61 crystals, our DFT code and VASP agreed within 0.05 eV on a centre and 1 point on a share nine times in ten, but another choice of orbitals often changes a share by 10 to 60% of itself, and typically moves a centre by 0.1 eV, or by 0.3 for an early metal's d and 0.7 for a metal's p."}, "notes": ["Our DFT code projects the states on free atoms' orbitals, made orthogonal by Löwdin's method, and our own script averages over energy, so counts and shares are approximate.", "A shell's centre is the mean energy of the middle 80% of its filled states, over all its element's atoms, and its marks are the means around their 10% and 90% points. Its count includes its share of the bonds, so a formally empty shell has one too.", "Energies are from the Fermi level, and states are counted down to −17 eV. A shell may have gaps between its marks, so its centre is a mean and needn't be a level. Weight in a distant band can pull a mark far out, and the centre too.", "Densities of states are of both spins, and are converged to about 5%, except beside narrow peaks and in dips. Those at the Fermi level are averaged over about 0.1 eV, so beside a steep edge they take in its tail.", "The rest of the states lies in shells that aren't named, such as most elements' outer s, or in no orbital, as between the atoms. Most metals' empty p shells aren't projected on, so their neighbours' counts and shares take in part of that weight.", "The d shell of Sc is wide enough to take in part of the neighbours' states, so its weight in the filled states and at the Fermi level can be too high."], "caution": "The crystal's structure or ground state is in some doubt; see the notes after the results.", "structure": {"cell": {"a": 3.308, "c": 11.415}, "sites": [["Sc", "4f", "1/3", "2/3", 0.1077], ["C", "2a", 0, 0, 0]], "relaxed_in": "r²SCAN", "starting_structure": "a calculated one from the Alexandria database"}, "values": {"filled_shells": {"Sc 3d": {"electrons_per_atom": 1.7, "centre_eV": -1.92, "lower_mark_eV": null, "upper_mark_eV": -0.3}, "C 2p": {"electrons_per_atom": 3.5, "centre_eV": -2.44, "lower_mark_eV": -3.6, "upper_mark_eV": -1.4}}, "states_at_the_fermi_level_per_eV_per_atom": 0.45, "mean_states_per_eV_per_atom_in_ranges_from_the_fermi_level": {"−1.5 to 0 eV": 0.45, "−0.3 to 0 eV": 0.46, "0 to 0.3 eV": 0.58, "0 to 1.5 eV": 0.51}, "shares_at_the_fermi_level_percent": {"Sc 3d": 84, "C 2p": 3, "the rest": 13}, "states_at_the_fermi_level_per_eV_per_atom_of_its_element": {"Sc 3d": 0.56, "C 2p": 0.037}}, "ground_state": {"method": "r²SCAN", "program": "our DFT code", "energy_above_hull_meV_per_atom": 46, "magnetic_order": "ferromagnetic", "kind_of_order_is_decided_in_this_method": false}, "notes_on_the_results": {"notes": ["Part of Sc 3d lies far down, among the s bands, which pull its lower mark down to −6.4 eV, so that isn't given as a value.", "Within 1.5 eV of the Fermi level the density of states, per eV and atom and averaged over about 0.1 eV, is highest (1.06) at the upper end of that range. Within 1.5 eV of the Fermi level it is lowest (0.18) at −1.35 eV.", "The remaining notes are on the crystal's structure and ground state.", "The crystal lies 46 meV per atom above another structure of this formula, one built by analogy with a form of Lu₂C, in space group R-3m.", "The magnetic order is undecided, since the lowest states are too close to rank with confidence. DFT often gives a metal weak moments that the real one lacks, so this one's may not be real."]}, "run_times": {"this_property": ["Our DFT code, r²SCAN single point with density of states (6 atoms, 432 k-points, 3,174-point k-mesh for the density of states, spin-polarised): 18 s on 16 vCPUs (AMD EPYC)."]}}